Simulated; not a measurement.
{"formula": "Pu3BrCl7", "space_group": "P3m1", "property": "Bader charges", "method": {"name": "r²SCAN+rVV10, with Bader's analysis of the density", "program": "our DFT code", "known_error": "In our tests on over 100 crystals, our DFT code's and VASP's mean charges of an element differed by 0.01 e in the median, and by about 0.3 e at most, in perchlorates, where our DFT code's match a calculation with all the electrons."}, "notes": ["A Bader charge is not an oxidation state: in a salt it's usually smaller, and in an alloy it also counts how the atoms share the space.", "Our own script averages the atoms' charges, and gives any maximum of the density on a bond between two like atoms of a non-metal or metalloid to those atoms.", "Electrons between the atoms, as in an electride, count as an atom's unless the density has a maximum there.", "The values leave out spin–orbit coupling.", "The remaining notes are on the crystal's structure and ground state.", "A partly filled 5f shell has several states in r²SCAN, and a calculation can end in one that is up to 0.1 eV per atom above the lowest, with another gap and another ranking of the magnetic orders. In our tests, r²SCAN's volumes for metals with moments on plutonium ran from 6% too small to 10% too large. In our tests, r²SCAN put plutonium's dihalides, Pu₂Cl₅ and Pu₂Br₅ 50 to 150 meV per atom below mixtures of the metal and the trihalide. That is doubtful, since a study of the phase diagram of Pu and PuCl₃ found no lower chloride (Los Alamos report LADC-5728).", "The ground state's moments on plutonium are the spins alone, without the orbital moments that spin–orbit coupling brings. The real moments on plutonium, and their order, may be quite different, and in many such metals they vanish.", "Without a U, r²SCAN+rVV10 can turn an insulating oxide or halide with moments into a metal.", "r²SCAN+rVV10 can give a metal moments that are too large, or that the real one lacks, and can choose the wrong order."], "caution": "The crystal's structure or ground state is in some doubt; see the notes after the results.", "values": {"mean_charges_e": {"Pu": 1.88, "Br": -0.67, "Cl": -0.71}, "mean_basin_volumes_Å3": {"Pu": 21.8, "Br": 37.0, "Cl": 34.9}}, "structure": {"cell": {"a": 8.44, "c": 5.893}, "sites": [["Pu", "3d", 0.1682, 0.8318, 0], ["Br", "1a", 0, 0, 0.2831], ["Cl", "1b", "1/3", "2/3", 0.7487], ["Cl", "3d", 0.4867, 0.5133, 0.2457], ["Cl", "3d", 0.843, 0.157, 0.7678]], "relaxed_in": "r²SCAN+rVV10", "starting_structure": "a calculated one from the Alexandria database"}, "ground_state": {"method": "r²SCAN+rVV10", "program": "our DFT code", "energy_above_hull_meV_per_atom": 126, "magnetic_order": "ferromagnetic", "kind_of_order_is_decided_in_this_method": false}, "notes_on_the_results": {"notes": ["The basins leave out 5% of the cell, where the density is under 0.001 electrons per bohr³.", "The remaining notes are on the crystal's structure and ground state.", "The magnetic order is undecided, since the lowest states are too close to rank with confidence.", "A distortion to a lower symmetry strains the crystal by up to 1.0% and shifts atoms by up to 0.04 Å, which is averaged out in the structure that is given.", "The ground state's Fermi level lies less than 0.1 eV above a gap of about 0.6 eV, with 1 electron between them for every 11 atoms. DFT can miss strong correlation in the 5f bands of plutonium, so the real states at the Fermi level may be quite different."]}, "run_times": {"this_property": ["Our DFT code, r²SCAN+rVV10 single point with Bader charges (22 atoms, 144 k-points, spin-polarised): 21 min on 32 vCPUs (Intel Xeon)."]}}